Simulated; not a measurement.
{"formula": "ZnSe", "space_group": "F-43m", "property": "a dopant's or impurity's charge states, levels and formation energy", "of": {"defect": "Er on Zn's site"}, "series": ["Guests on Zn's site in ZnSe (F-43m)", "Er on Zn's site in different crystals"], "results": {"r²SCAN": {"method": {"name": "r²SCAN supercell at one k-point, searched from several starting structures in PBEsol, corrected for its size, and set against HSE06's band edges, with the energies of the states that are stable or nearly so from a larger supercell of 128 atoms, with the 4f electrons of Er held in the core, as many as Er³⁺ has", "program": "VASP 6.6.1 for the supercells and the alignment of the band edges, and our DFT code for the host's permittivities, gap in HSE06 and competing phases, with our own scripts for the search, the relaxations and the size correction", "known_error": "As it's run here, 16 levels of single donors were 0.12 eV from measured ones on average, or 39% of their mean depth. It gave no value for 4 more, which may be the harder ones. The tests of the method as it's run here weren't blind: the calculation, and our rules for which values count, were refined after results on those cases had been seen, though nothing was fitted to them. With earlier builds and no larger supercell, a blind test missed our pass mark on 20 donors, whose depths were 0.15 eV from measured ones on average (75% of the mean depth). Any level at which the 4f shell of Er gains or loses an electron is missing, and so is any charge that needs one. Formation energies were checked only for 8 interstitial 3d metals in Si, and were 0.43 eV (16%) from measured ones on average, and mostly too low.", "formation_energies": "They are VASP's, all raised by 0.08 eV, which is our DFT code's difference from it on single points at a charge of +1, each with its own elements. That is because VASP's PAW files here are lighter."}, "values": {"host_band_gap_in_HSE06_eV": 2.42, "stable_charges": [1, 0], "transition_levels": [{"charges": "+1/0", "rests_on": "a hydrogen-like model with r²SCAN's band mass", "above_valence_band_eV": 2.4, "below_conduction_band_eV": 0.02, "kind": "shallow donor"}], "formation_energy_with_fermi_level_at_valence_band_top_eV": {"+1": -3.03, "0": -0.63}, "formation_energy_with_fermi_level_in_mid_gap_eV": -1.81, "growth_for_these_energies": {"chemical_potentials_from_elements_at_0_K_eV": {"Er": 0.0, "Zn": 0.0}}}, "bader_charges": {"method": "Bader's partition of r²SCAN's density in our DFT code, on VASP's structures and spins, in units of e. They are usually much smaller than formal charges.", "by_the_cell's_charge": {"+1": {"guest": 1.86, "atom_that_it_replaces": 0.84, "nearest_neighbours": [{"element": "Se", "count": 4, "mean_charge": -0.98, "in_the_perfect_crystal": -0.84}]}}}, "second_code": {"method": "Our DFT code repeated the stable states in r²SCAN as single points on VASP's structures and spins, with its own PAW files and its own energies of the elements. It then searched each for a lower electronic state, with the spin free and the atoms held. The structures, the band edges, any change in a larger supercell and any hydrogen-like estimate are taken from the first calculation, so those aren't checked.", "formation_energy_from_the_elements_in_mid_gap": {"VASP_eV": -1.89, "dft_eV": -1.81, "difference_as_percent": 4.0}, "search_by_charge": {"+1": "It found no state more than 0.05 eV lower."}}}, "HSE06": {"method": {"name": "HSE06 supercell at one k-point, with the atoms relaxed from where r²SCAN left them after a search in PBEsol, and also from where the other hybrid did, and corrected for its size, with r²SCAN's changes of energy in a larger supercell of 128 atoms, with the 4f electrons of Er held in the core, as many as Er³⁺ has", "program": "Our DFT code, after the semilocal runs in VASP 6.6.1, with our own scripts for the search, the relaxations and the size correction", "known_error": "As it's run here, 19 levels of single donors were 0.10 eV from measured ones on average, or 32% of their mean depth. It gave no value for 1 more, which may be the harder ones. The tests of the method as it's run here weren't blind: the calculation, and our rules for which values count, were refined after results on those cases had been seen, though nothing was fitted to them. With an earlier build of VASP, no larger supercell and the atoms held, a blind test missed our pass mark on 20 donors, whose depths were 0.13 eV from measured ones on average (59% of the mean depth). Any level at which the 4f shell of Er gains or loses an electron is missing, and so is any charge that needs one."}, "values": {"host_band_gap_eV": 2.42, "stable_charges": [1, 0], "transition_levels": [{"charges": "+1/0", "rests_on": "a hydrogen-like model with r²SCAN's band mass", "above_valence_band_eV": 2.4, "below_conduction_band_eV": 0.02, "kind": "shallow donor"}]}}, "DD-RSH-CAM": {"method": {"name": "DD-RSH-CAM supercell at one k-point, with the atoms relaxed from where r²SCAN left them after a search in PBEsol, and corrected for its size, with r²SCAN's changes of energy in a larger supercell of 128 atoms, with the 4f electrons of Er held in the core, as many as Er³⁺ has", "program": "Our DFT code, after the semilocal runs in VASP 6.6.1, with our own scripts for the search, the relaxations and the size correction", "known_error": "As it's run here, 20 levels of single donors were 0.15 eV from measured ones on average, or 50% of their mean depth, and mostly too deep. The tests of the method as it's run here weren't blind: the calculation, and our rules for which values count, were refined after results on those cases had been seen, though nothing was fitted to them. With an earlier build of VASP, no larger supercell and the atoms held, a blind test missed our pass mark on 17 donors, whose depths were 0.19 eV from measured ones on average (79% of the mean depth). Any level at which the 4f shell of Er gains or loses an electron is missing, and so is any charge that needs one."}, "values": {"host_band_gap_eV": 3.08, "stable_charges": [1, 0], "transition_levels": [{"charges": "+1/0", "rests_on": "a hydrogen-like model with r²SCAN's band mass", "above_valence_band_eV": 3.06, "below_conduction_band_eV": 0.02, "kind": "shallow donor"}]}}}, "agreement": "The functionals r²SCAN, HSE06 and DD-RSH-CAM agree that this defect can turn positive (a donor level), and that it is stable at a charge of +1 and 0. A level counts here however deep it is, and needn't dope the crystal. The one level that can be compared is (+1/0): r²SCAN, HSE06 and DD-RSH-CAM make it shallow by the same hydrogen-like model, and differ by under 1% of the gap. These results aren't independent: the hybrids start from r²SCAN's structures and spins, or from each other's, and try no other charge, and r²SCAN takes HSE06's band edges.", "formation_energy_from_the_elements_in_mid_gap": {"about": "The guest comes from its element at 0 K, and any atom that it replaces returns to its own, so no compound limits their chemical potentials. The Fermi level is in the middle of HSE06's gap, and each method has its own lowest charge there. The elements have r²SCAN's structures and magnetic orders in each method, but for weak moments and moves worth under 0.05 eV, and any change that r²SCAN found in a larger supercell is added in each. Unless it's noted otherwise, the r²SCAN and rev-vdW-DF2 values are VASP's, shifted by our DFT code's difference from it on single points in r²SCAN. The HSE06 value comes from the same code and supercells as its levels, with no dispersion forces. The rev-vdW-DF2 value comes from single points in VASP on r²SCAN's structures and spins, at each charge within 0.5 eV of the lowest in r²SCAN. HSE06's and rev-vdW-DF2's formation energies haven't been checked against measurements. The 4f electrons of Er are held in the core, in the metal too, which may move all these values alike by some tenths of an eV.", "r²SCAN": {"program": "VASP, shifted towards our DFT code", "charge": 1, "energy_eV": -1.81}, "HSE06": {"program": "our DFT code", "charge": 1, "energy_eV": -1.65, "by_charge_with_fermi_level_at_valence_band_top_eV": {"+1": -2.86}}, "rev-vdW-DF2": {"program": "VASP, shifted towards our DFT code", "charge": 1, "energy_eV": -1.45}, "agreement": {"on_the_sign": "they agree", "spread_eV": 0.36, "spread_as_percent_of_the_mean_size": 22}}, "explaining_quantities": {"about": "These are for the first supercell, and the charges that came out stable, except those whose energy is only an estimate. Each functional relaxes from the last one's structure, and stops once it's predicted to gain under 8 meV more (16 in r²SCAN, after its first step), so distances may be a few hundredths of an Å off its own minimum, or still the last one's. One k-point can split bonds that should be equal, by as much as 6% for a soft centre in a narrow gap, and so a splitting of that size doesn't show a real distortion. A guest's move off its site may be false too. Orbitals are Kohn–Sham ones at the supercell's one k-point, which misses the band edges, and count from that functional's own valence-band top with no correction for the cell's charge, so they aren't transition levels. The nearest atoms needn't all be bonded.", "host_band_edges_on_r²SCAN's_structure_with_the_mean_potentials_aligned": {"r²SCAN": {"valence_band_top_eV": 0.0, "conduction_band_bottom_eV": 1.86}, "HSE06": {"valence_band_top_eV": -0.34, "conduction_band_bottom_eV": 2.08}}, "host_static_permittivity_in_r²SCAN_principal_values": [9.5, 9.5, 9.5], "r²SCAN": {"moments_and_shares": "within VASP's atomic spheres", "nearest_atoms_of_the_replaced_atom_Å": {"Se": [2.45, 2.45, 2.46, 2.46]}, "by_charge": {"+1": {"no_atom_moved_in_this_functional": true, "nearest_atoms_Å": {"Se": [2.66, 2.66, 2.67, 2.68]}, "guest_off_its_site_Å": 0.1, "largest_move_of_a_host_atom_Å": 0.25, "the_cell's_moment_μB": 0, "highest_filled_orbital": {"eV": -0.17, "percent_on_the_guest": 1}, "lowest_empty_orbital": {"eV": 2.89, "percent_on_the_guest": 2}}}}, "HSE06": {"moments_and_shares": "Hirshfeld's and Voronoi's, in our DFT code", "nearest_atoms_of_the_replaced_atom_Å": {"Se": [2.45, 2.45, 2.46, 2.46]}, "by_charge": {"+1": {"no_atom_moved_in_this_functional": true, "nearest_atoms_Å": {"Se": [2.66, 2.66, 2.67, 2.68]}, "guest_off_its_site_Å": 0.1, "largest_move_of_a_host_atom_Å": 0.25, "the_cell's_moment_μB": 0, "highest_filled_orbital": {"eV": -0.21, "percent_on_the_guest": 1}, "lowest_empty_orbital": {"eV": 3.5, "percent_on_the_guest": 2}}}}, "DD-RSH-CAM": {"moments_and_shares": "Hirshfeld's and Voronoi's, in our DFT code", "nearest_atoms_of_the_replaced_atom_Å": {"Se": [2.45, 2.45, 2.46, 2.46]}, "by_charge": {"+1": {"no_atom_moved_in_this_functional": true, "nearest_atoms_Å": {"Se": [2.66, 2.66, 2.67, 2.68]}, "guest_off_its_site_Å": 0.1, "largest_move_of_a_host_atom_Å": 0.25, "the_cell's_moment_μB": 0, "highest_filled_orbital": {"eV": -0.22, "percent_on_the_guest": 1}, "lowest_empty_orbital": {"eV": 4.14, "percent_on_the_guest": 5}}}}}, "structure": {"host": {"relaxed_in": "r²SCAN", "relaxed_by": "our DFT code", "cell": {"a": 5.667}, "sites": [["Zn", "4a", 0, 0, 0], ["Se", "4c", 0.25, 0.25, 0.25]], "starting_structure": "a measured one from the Crystallography Open Database"}, "defect_in_r²SCAN": {"supercell_vectors_Å": [[-8.5, 0.0, 8.5], [0.0, 8.5, 8.5], [-8.5, 8.5, 0.0]], "the_16_nearest_atoms_from_the_guest_by_charge_Å": {"+1": [["Se", -1.58, -1.46, 1.55], ["Se", 1.56, -1.46, -1.58], ["Se", 1.5, 1.62, 1.5], ["Se", -1.51, 1.61, -1.51], ["Zn", 2.89, -2.79, 0.02], ["Zn", 0.02, -2.8, 2.89], ["Zn", -2.91, -2.79, -0.05], ["Zn", -0.05, -2.79, -2.91], ["Zn", 2.86, 0.08, 2.86], ["Zn", -2.89, 0.07, -2.89], ["Zn", -2.9, 0.14, 2.88], ["Zn", 2.88, 0.15, -2.91], ["Zn", -0.05, 2.98, 2.86], ["Zn", 2.86, 2.98, -0.06], ["Zn", 0.03, 2.97, -2.88], ["Zn", -2.88, 2.98, 0.03]]}}}, "notes": {"on all the methods": ["Charges from +1 to −1 were calculated, in a supercell of 54 atoms whose images lie 12.0 Å apart. There, at one mean-value k-point, away from Γ, VASP relaxed 17 defect structures with PBEsol, and then, with r²SCAN, the best at each charge that the defect held. A relaxation stops, often at its first step in the second functional, once it is predicted to gain under 4 meV more in the first or 8 meV in the second (16 after its first step), and that gain is counted. One that runs out of steps may have up to 50 meV left. The size correction (after Kumagai and Oba) uses a static permittivity of 9.5. Of the structures in PBEsol, 4 began from random distortions, at a charge of +1. Where PBEsol left other forms near the best there, the lowest few were relaxed in r²SCAN too. Last, two in PBEsol began from the best structure of a nearby charge. That stage found no clearly lower state that is counted.", "At a charge of +1, it has 4 Se at 2.66 Å, where Zn had 4 Se at 2.45 Å.", "The 4f electrons of Er are held in the core, so any band edge, level or trapping that they would bring is left out. At a charge of −1 the extra electrons spread widely from each of the search's usual starting structures that settled in PBEsol, whose conduction band lies too low. So four distorted starting structures were relaxed again at a k-point where that band lies 0.85 eV higher. The lowest structure that kept those electrons localised was relaxed in r²SCAN at the usual k-point, and kept them there too.", "Only the nearest neighbours are listed, so longer bonds may be left out.", "Every value leaves out spin–orbit coupling, which in r²SCAN narrows the host's gap by 0.12 eV (7%).", "The host was relaxed with its symmetry kept. On a coarser k-mesh that both codes took, VASP's gap with the supercell's PAW files differs from our DFT code's in HSE06 by −0.020 eV (−0.8%), and in DD-RSH-CAM by −0.033 eV (−1.1%).", "DD-RSH-CAM's share of exact exchange comes from the electronic permittivity in r²SCAN, and wasn't made self-consistent. Fitted to the screening in the random-phase approximation on r²SCAN's bands, its inverse range is 1.23 Å⁻¹.", "The search can still miss a lower structure. In 91 settled defects of a random sample, twelve further random starting structures at each charge that they held lowered the least energy at some Fermi level by over 0.1 eV in 11, in r²SCAN's first supercell. The median of those falls was 0.4 eV (17% of the gap), and the largest 1.9 eV. Counting unstable charges too, 27 of 424 states fell by over 0.1 eV. This record's values include no such further random structures.", "To scale any error here, 0.1 eV is 4.1% of this crystal's gap in HSE06. The tests and other runs of ours that the methods' notes cite mostly used earlier builds of the programs."], "on r²SCAN": ["Aligned by the mean electrostatic potential, HSE06's valence-band top lies 0.34 eV below r²SCAN's, and its conduction-band bottom 0.22 eV above r²SCAN's, whose gap is 1.86 eV with the supercell's settings. Unless it is said below, a deep level stays put while those edges move, so its depth changes by that edge's shift.", "With r²SCAN, VASP also relaxed the states that are stable or nearly so in a larger supercell, of 128 atoms whose images lie 16.0 Å apart, and corrected them likewise. That changed their energies by −0.03 eV at +1. The results include those changes, while the structures are the first cell's. Any other charge takes the change of the nearest one that was repeated. Counting from the valence-band top, the first cell alone gave (+1/0) shallow, about 0.021 eV from the conduction-band bottom by a hydrogen-like model.", "The level (+1/0) is shallow: no deeper state of its electron was found by a search that began in PBEsol, and a hydrogen-like model with a calculated band mass of 0.14 free-electron masses binds it by roughly 0.021 eV.", "With the Fermi level at the valence-band top, the formation energy is 2.64 eV at a charge of −1. By these runs that charge is never stable, and in a larger cell the defect may not keep it.", "HSE06 often makes so wide a gap too narrow, by a few tenths of an eV or, in the widest, by over 2 eV, so levels may lie further from one edge or both than is given, and one just inside the true gap may be missed. The edges' error also passes into the formation energies of charged states, and of those with a shallow or localised carrier.", "The formation energies count from the elements at 0 K, and not from a real growth, since a compound that limits that is held out so that predictions can be checked on it. So they don't tell how readily the defect forms, and may be below zero."], "on HSE06": ["Our DFT code then relaxed the perfect cell and four of the defect's structures in HSE06, on the same lattice. The perfect cell's atoms hardly moved. The valence-band top is the perfect cell's highest level, moved by HSE06's step from its k-point to the true top, and the gap of 2.4 eV is HSE06's by our DFT code.", "At each structure's end our DFT code searched for a lower electronic state, with the net spin free. The atoms were held in that search, so it can miss a state that is lower only once they have moved. For the states that count it found none more than 0.03 eV lower.", "At a charge of 0 the defect was also relaxed from the structure and spin that it has in DD-RSH-CAM, which gave the state that counts, whose gain on relaxing is from there.", "With r²SCAN, VASP also relaxed the states that are stable or nearly so in a larger supercell, of 128 atoms whose images lie 16.0 Å apart, and corrected them likewise. That changed their energies by −0.03 eV at +1. HSE06 wasn't run in that cell, and its energies at those charges are given the same changes. Any other charge takes the change of the nearest one that was repeated.", "As the Fermi level rises through the gap, the defect's charge goes from +1 to 0. (+1/0) is shallow: no deeper state of its electron was found, and a hydrogen-like model with a calculated band mass of 0.14 free-electron masses binds it by roughly 0.021 eV. No negative state was found to be stable in the gap.", "Counting from the valence-band top, the study from r²SCAN's energies, in the same gap, has (+1/0) shallow, about 0.021 eV from the conduction-band bottom by a hydrogen-like model.", "The defect's own relaxation in HSE06 gained 0.00 eV at +1, 0.01 eV at 0 and 0.01 eV at −1.", "A shallow level's depth isn't the hybrid's own, since the model takes the mass and permittivity that the study in r²SCAN used. HSE06 often makes so wide a gap too narrow, by a few tenths of an eV or, in the widest, by over 2 eV, so levels may lie further from one edge or both than is given, and one just inside the true gap may be missed."], "on DD-RSH-CAM": ["Our DFT code then relaxed the perfect cell and three of the defect's structures in DD-RSH-CAM, on the same lattice. The perfect cell's atoms hardly moved. The valence-band top is the perfect cell's highest level, moved by DD-RSH-CAM's step from its k-point to the true top, and the gap of 3.1 eV is DD-RSH-CAM's by our DFT code. DD-RSH-CAM's share of exact exchange falls from 100% at short range to 16% at long range, which is the inverse of the crystal's electronic permittivity, and is half way between at 0.4 Å.", "At each structure's end our DFT code searched for a lower electronic state, with the net spin free. The atoms were held in that search, so it can miss a state that is lower only once they have moved. For the states that count it found none more than 0.03 eV lower.", "With r²SCAN, VASP also relaxed the states that are stable or nearly so in a larger supercell, of 128 atoms whose images lie 16.0 Å apart, and corrected them likewise. That changed their energies by −0.03 eV at +1. DD-RSH-CAM wasn't run in that cell, and its energies at those charges are given the same changes. Any other charge takes the change of the nearest one that was repeated.", "As the Fermi level rises through the gap, the defect's charge goes from +1 to 0. (+1/0) is shallow: no deeper state of its electron was found, and a hydrogen-like model with a calculated band mass of 0.14 free-electron masses binds it by roughly 0.021 eV. No negative state was found to be stable in the gap (though the crossing (+1/−1) lies only 0.27 eV inside the conduction band).", "Counting from the valence-band top, the study from r²SCAN's energies, in HSE06's gap of 2.4 eV, has (+1/0) shallow, about 0.021 eV from the conduction-band bottom by a hydrogen-like model.", "At a charge of −1 it can rearrange, but the best such structure that was found misses being stable by 0.57 eV where it comes nearest: it has 4 Se at 2.66 to 2.79 Å and 2 Zn at 3.05 to 3.07 Å, where Zn had 4 Se at 2.45 Å, and 2 Zn atoms have moved 0.9 to 1.0 Å towards the defect's site.", "The defect's own relaxation in DD-RSH-CAM gained 0.00 eV at +1, 0.17 eV at 0 and 0.05 eV at −1.", "A shallow level's depth isn't the hybrid's own, since the model takes the mass and permittivity that the study in r²SCAN used."]}, "run_times": ["HSE06 single point, with a search for lower states, in our DFT code (54 atoms): 439 s on 8 vCPUs (Intel Xeon).", "HSE06 relaxation, with a search for lower states, in our DFT code, 5 runs (54 atoms): 180 to 1,506 s each on 8 vCPUs (AMD EPYC, Intel Xeon).", "HSE06 band edges of the host in our DFT code (2 atoms): 8 s on 16 vCPUs (AMD EPYC).", "DD-RSH-CAM single point, with a search for lower states, in our DFT code (54 atoms): 410 s on 8 vCPUs (AMD EPYC).", "DD-RSH-CAM relaxation, with a search for lower states, in our DFT code, 4 runs (54 atoms): 234 to 3,835 s each on 8 vCPUs (AMD EPYC, Intel Xeon).", "DD-RSH-CAM band edges of the host in our DFT code (2 atoms): 11 s on 16 vCPUs (AMD EPYC).", "HSE06 single point of a reference in our DFT code, 2 runs (2 atoms): 21 to 30 s each on 8 vCPUs (AMD EPYC).", "r²SCAN single point, with a search for lower states, in our DFT code, 2 runs (54 atoms): 44 to 46 s each on 8 vCPUs (AMD EPYC).", "r²SCAN single point of a reference in our DFT code, 2 runs (2 atoms): 5 to 8 s each on 8 vCPUs (AMD EPYC)."]}